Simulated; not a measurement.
{"formula": "Na2Ag2NiCl6", "space_group": "C2/m", "property": "magnetic ground state among collinear orders", "method": {"name": "r²SCAN+U+rVV10 (U = 2.4 eV on Ni)", "program": "dft", "known_error": "On oxides and halides with a U in our tests, it told rightly whether a magnet has a net moment or is an antiferromagnet in 158 of 184, missed measured ordered moments by 0.3 μB on average, and gave an order to 10 of 11 that really have none. Its competing phases and elements may have used any of our builds. Put on one zero, their energies agreed within 0.13 meV per atom in nine of ten, but about one magnetic run in fifty ended in another state."}, "notes": ["The moments are spins alone, and a site's is that within a sphere whose radius is about 0.4 of its atom's shortest bond.", "A label such as Cl1 counts that element's sites, in the structure's order.", "In our tests on five chlorides and bromides, the gap in r²SCAN with a U was up to 1.5 eV too narrow."], "caution": "Some of these results are doubtful; see the notes after them.", "values": {"magnetic_order": "antiferromagnetic", "kind_of_order_is_decided_in_this_method": true, "net_moment_μB_per_formula_unit": 0.0, "site_moments_μB": {"Ni": [1.68, -1.68], "Cl1": [0.04, -0.04], "Cl2": [0.04, -0.04]}, "list_of_orders": [{"order": "the ground state's order (spins opposed in all of the Ni–Ni pairs at 6.54 Å and none at 6.60 Å)", "energy_meV_per_magnetic_atom": -1.8}, {"order": "spins opposed in none of the Ni–Ni pairs at 6.54 Å and half at 6.60 Å", "energy_meV_per_magnetic_atom": -1.5}, {"order": "spins opposed in all of the Ni–Ni pairs at 6.54 Å and all at 6.60 Å", "energy_meV_per_magnetic_atom": -1.0}, {"order": "parallel spins", "energy_meV_per_magnetic_atom": 0}]}, "structure": {"cell": {"a": 6.714, "b": 11.36, "c": 6.539, "beta": 109.95}, "sites": [["Na", "4g", 0, 0.335, 0], ["Ag", "4h", 0, 0.1788, 0.5], ["Ni", "2a", 0, 0, 0], ["Cl", "4i", 0.2171, 0, 0.777], ["Cl", "8j", 0.2278, 0.1527, 0.2373]], "relaxed_in": "r²SCAN+U+rVV10 (U = 2.4 eV on Ni)", "starting_structure": "a calculated one from the Alexandria database"}, "ground_state": {"method": "r²SCAN+U+rVV10", "program": "dft", "energy_above_hull_meV_per_atom": 40}, "notes_on_the_results": {"notes": ["By their coarse meshes of k-points, the list's energies can be several meV off.", "The crystal's relaxation moved far from the starting structure.", "Spins are opposed in all of the Ni–Ni pairs at 6.54 Å and in none at 6.60 Å. The spins form alternating (001) layers, 6.1 Å apart. With its spins parallel, the net moment is 2.00 μB per formula unit, which counts the spin outside the spheres too.", "This is the lowest state found from 11 collinear starts. The list's distances and energies, per Ni, are from rougher runs with fewer k-points, on the structure relaxed from parallel spins. With the full k-points, and relaxed only where that promised a gain, this state lies 1.9 meV per Ni below parallel spins. Relaxing this order promised next to no gain, so its structure is the one to which the parallel start relaxed. The list leaves out further states, from +0.1 up."]}}